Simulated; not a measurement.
{"formula": "Pb3O(OH)2I2", "space_group": "C2/m", "property": "band gap under pressure", "method": {"name": "r²SCAN, from cells of slightly less and more volume with the shape and atoms relaxed, at 0 K", "program": "dft", "known_error": "In our tests of r²SCAN on nine mostly stiff crystals without moments, the gap's dE/d ln V was on average 1.0 eV from the measured one and its dE/dP 7 meV per GPa, though a soft crystal's error per GPa can be many times that."}, "notes": ["The slopes leave out spin–orbit coupling, which can change them.", "The remaining notes are on the crystal's structure and ground state.", "The gap in r²SCAN is typically 20 to 30% too narrow, by our tests.", "With spin–orbit coupling a gap in r²SCAN is usually too narrow, so it needn't be nearer the real one than the gap without."], "structure": {"cell": {"a": 13.623, "b": 6.027, "c": 12.373, "beta": 106.72}, "sites": [["Pb", "4i", 0.0613, 0, 0.889], ["Pb", "4i", 0.2027, 0, 0.351], ["Pb", "4i", 0.3818, 0, 0.8866], ["O", "4g", 0, 0.2485, 0], ["O", "8j", 0.0717, 0.238, 0.2486], ["H", "8j", 0.0362, 0.3018, 0.2984], ["I", "4i", 0.1549, 0, 0.5942], ["I", "4i", 0.2879, 0, 0.1331]], "relaxed_in": "r²SCAN", "starting_structure": "a calculated one from the Open Quantum Materials Database"}, "values": {"gap_slope_with_pressure_meV_per_GPa": -165, "gap_slope_with_log_volume_eV": 2.25, "least_direct_gap_slope_with_log_volume_eV": 1.64, "hydrostatic_bulk_modulus_GPa": 13.6}, "ground_state": {"method": "r²SCAN", "program": "dft", "energy_above_hull_meV_per_atom": 15, "band_gap_eV": 2.7, "band_gap_with_spin_orbit_eV": 2.43, "magnetic_order": "none"}, "notes_on_the_results": {"notes": ["With 2% less and more volume (steps of 0.02 in ln V), and the shape and atoms relaxed, the pressure changes by +0.31 and −0.24 GPa, which is a bulk modulus of 13.6 GPa. Each 1% of volume changes a by 0.66%, b by 0.05% and c by 0.42%, and the angles too.", "The r²SCAN gap changes by −46 meV when squeezed and by +44 meV when stretched, so dE/d ln V is 2.25 eV and dE/dP is −165.4 meV per GPa.", "The least direct gap changes by −33 meV when squeezed and by +33 meV when stretched, so its dE/d ln V is 1.64 eV and its dE/dP is −120.3 meV per GPa."]}, "run_times": {"this_property": ["r²SCAN relaxation in a fixed cell, 9 runs (20 atoms, 100 k-points): from 14 s (1 step) to 47 s (7 steps) on 16 vCPUs (AMD EPYC), summing to 4.6 min.", "r²SCAN single point with band energies, 3 runs (20 atoms, 24 k-points, bands at 35 k-points): 10 to 12 s each on 16 vCPUs (AMD EPYC), summing to 33 s.", "Together these used 82 vCPU-minutes."]}}